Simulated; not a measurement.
{"series": "Capture at the (+2/+1) level of Ca_Al in α-Al₂O₃, alone and with a neighbouring defect", "what_changes": "the neighbour", "about": "These values are gathered from the members' own records, and the series may have further members that aren't given here. A pair of members is compared in the methods that have both. The methods disagree on it if two put it in opposite orders, each by more than any stated margin, and it's otherwise too close to tell if one is within that margin. Signs are counted likewise. A percentage is null where the mean size is within the margin. Agreement between methods doesn't show that they're right.", "quantities": [{"quantity": "the level above the valence band, in eV", "methods_and_checks": ["DFT, in supercells of 120 to 224 sites, with the screened hybrid HSE06, r²SCAN with 1/ε∞ of exact exchange (DD-r²SCAN), the middle-range hybrid HISS and plain r²SCAN. Each has its own band edges and its own curves, along the line between the two charges' minima. A small v is a vacancy. HSE06's levels passed their lab check, missing 55 measured ones, mostly in Si, Ge and GaN, by 0.13 eV on average (10% of the gap), while HISS's and r²SCAN's failed it. HSE06's differences within a host missed by 0.14 eV, nearly their own mean size, its only three in oxides were about 0.4 eV too shallow, and no gate oxide or silicon nitride was checked."], "members": [{"member": "Ca_Al", "note": "Its own record has further notes. It's outside the gap in r²SCAN.", "DD-r²SCAN": 1.27, "HISS": 0.69}, {"member": "Ca_Al–v_O", "note": "It's outside the gap in r²SCAN.", "DD-r²SCAN": 1.46, "HISS": 0.91}, {"member": "Ca_Al–H_i", "note": "Its own record has further notes. It's outside the gap in r²SCAN.", "DD-r²SCAN": 1.2, "HISS": 0.64, "r²SCAN": -0.33}, {"member": "C_O–Ca_Al", "note": "Its own record has further notes. In C_O–Ca_Al(+2), C has left its site. In C_O–Ca_Al(+1), C has left its site. Its +2 is a form that was reached from a neighbouring charge, 0.74 eV (9% of the gap) under the search's, and other members may have such a form uncounted. The search for starts, in HSE06 or r²SCAN, met a state well under its own lowest C_O–Ca_Al(+2), at this charge or another, in which the host had rearranged further or another defect had formed. That state wasn't taken as a start.", "DD-r²SCAN": 4.17, "r²SCAN": 2.22}, {"member": "Ca_Al–N_O", "note": "+2 is never the stable charge. +1 is never the stable charge. Its own record has further notes. In Ca_Al–N_O(+2), N has left its site. In Ca_Al–N_O(+1), N has left its site."}, {"member": "Ca_Al–F_O", "note": "Its own record has further notes. It's outside the gap in r²SCAN.", "DD-r²SCAN": 1.29}, {"member": "Ca_Al–Mg_Al", "note": "Its own record has further notes. It's outside the gap in r²SCAN. The search for starts, in HSE06 or r²SCAN, met a state well under its own lowest Ca_Al–Mg_Al(+2), at this charge or another, in which the host had rearranged further or another defect had formed. That state wasn't taken as a start. The search for starts, in HSE06 or r²SCAN, met a state well under its own lowest Ca_Al–Mg_Al(+1), at this charge or another, in which the host had rearranged further or another defect had formed. That state wasn't taken as a start.", "DD-r²SCAN": 1.2, "HISS": 0.66, "r²SCAN": -0.29}, {"member": "Ca_Al–Si_Al", "note": "Its own record has further notes. It's outside the gap in r²SCAN.", "DD-r²SCAN": 1.36, "HISS": 0.81}, {"member": "Ca_Al–Cl_O", "note": "Its own record has further notes. It's outside the gap in r²SCAN.", "DD-r²SCAN": 1.29, "HISS": 0.75}, {"member": "Ca_Al–Ca_Al", "note": "Its own record has further notes. It's outside the gap in r²SCAN. The search for starts, in HSE06 or r²SCAN, met a state well under its own lowest Ca_Al–Ca_Al(+2), at this charge or another, in which the host had rearranged further or another defect had formed. That state wasn't taken as a start. The search for starts, in HSE06 or r²SCAN, met a state well under its own lowest Ca_Al–Ca_Al(+1), at this charge or another, in which the host had rearranged further or another defect had formed. That state wasn't taken as a start.", "DD-r²SCAN": 1.25, "HISS": 0.72, "r²SCAN": -0.29}, {"member": "Ca_Al–Zn_Al", "note": "Its own record has further notes. It's outside the gap in r²SCAN. The search for starts, in HSE06 or r²SCAN, met a state well under its own lowest Ca_Al–Zn_Al(+2), at this charge or another, in which the host had rearranged further or another defect had formed. That state wasn't taken as a start. The search for starts, in HSE06 or r²SCAN, met a state well under its own lowest Ca_Al–Zn_Al(+1), at this charge or another, in which the host had rearranged further or another defect had formed. That state wasn't taken as a start.", "DD-r²SCAN": 1.22, "HISS": 0.68, "r²SCAN": -0.18}, {"member": "Ca_Al–Ga_Al", "note": "Its own record has further notes. It's outside the gap in r²SCAN. The search for starts, in HSE06 or r²SCAN, met a state well under its own lowest Ca_Al–Ga_Al(+2), at this charge or another, in which the host had rearranged further or another defect had formed. That state wasn't taken as a start. The search for starts, in HSE06 or r²SCAN, met a state well under its own lowest Ca_Al–Ga_Al(+1), at this charge or another, in which the host had rearranged further or another defect had formed. That state wasn't taken as a start.", "DD-r²SCAN": 1.32, "HISS": 0.76}, {"member": "Ca_Al–Ge_Al", "note": "Its own record has further notes. It's outside the gap in r²SCAN.", "DD-r²SCAN": 1.35, "HISS": 0.79}, {"member": "Ca_Al–Y_Al", "note": "Its own record has further notes. It's outside the gap in r²SCAN. The search for starts, in HSE06 or r²SCAN, met a state well under its own lowest Ca_Al–Y_Al(+2), at this charge or another, in which the host had rearranged further or another defect had formed. That state wasn't taken as a start. The search for starts, in HSE06 or r²SCAN, met a state well under its own lowest Ca_Al–Y_Al(+1), at this charge or another, in which the host had rearranged further or another defect had formed. That state wasn't taken as a start.", "DD-r²SCAN": 1.42, "HISS": 0.87, "r²SCAN": -0.38}, {"member": "Ca_Al–Zr_Al", "note": "Its own record has further notes. It's outside the gap in r²SCAN.", "DD-r²SCAN": 1.31, "HISS": 0.76}, {"member": "Ca_Al–La_Al", "note": "Its own record has further notes. It's outside the gap in r²SCAN. The search for starts, in HSE06 or r²SCAN, met a state well under its own lowest Ca_Al–La_Al(+2), at this charge or another, in which the host had rearranged further or another defect had formed. That state wasn't taken as a start. The search for starts, in HSE06 or r²SCAN, met a state well under its own lowest Ca_Al–La_Al(+1), at this charge or another, in which the host had rearranged further or another defect had formed. That state wasn't taken as a start.", "DD-r²SCAN": 1.35, "HISS": 0.82}, {"member": "Ca_Al–Hf_Al", "note": "Its own record has further notes. It's outside the gap in r²SCAN.", "DD-r²SCAN": 1.32, "HISS": 0.78}]}, {"quantity": "the mean of the two charges' relaxation energies, in eV", "methods_and_checks": ["DFT, in supercells of 120 to 224 sites, with the screened hybrid HSE06, r²SCAN with 1/ε∞ of exact exchange (DD-r²SCAN), the middle-range hybrid HISS and plain r²SCAN. Each has its own band edges and its own curves, along the line between the two charges' minima. A small v is a vacancy. These missed their lab check: 20 in HSE06, mostly in GaN, were too large by 0.17 eV on average (53% of their mean), as an offset and not a factor, though changes within a host were good to 28%."], "members": [{"member": "Ca_Al", "note": "Its own record has further notes. HSE06's, HISS's and r²SCAN's rest on an extended curve.", "DD-r²SCAN": 1.68, "HISS": 1.7}, {"member": "Ca_Al–v_O", "note": "HSE06's, HISS's and r²SCAN's rest on an extended curve.", "DD-r²SCAN": 1.68, "HISS": 1.7}, {"member": "Ca_Al–H_i", "note": "Its own record has further notes. HSE06's, HISS's and r²SCAN's rest on an extended curve.", "DD-r²SCAN": 1.66, "HISS": 1.69, "r²SCAN": 0.65}, {"member": "C_O–Ca_Al", "note": "Its own record has further notes. In C_O–Ca_Al(+2), C has left its site. In C_O–Ca_Al(+1), C has left its site. Its +2 is a form that was reached from a neighbouring charge, 0.74 eV (9% of the gap) under the search's, and other members may have such a form uncounted.", "r²SCAN": 2.32}, {"member": "Ca_Al–N_O", "note": "+2 is never the stable charge. +1 is never the stable charge. Its own record has further notes. In Ca_Al–N_O(+2), N has left its site. In Ca_Al–N_O(+1), N has left its site."}, {"member": "Ca_Al–F_O", "note": "Its own record has further notes. HSE06's, HISS's and r²SCAN's rest on an extended curve.", "DD-r²SCAN": 1.68, "HISS": 1.72, "r²SCAN": 0.67}, {"member": "Ca_Al–Mg_Al", "note": "Its own record has further notes. HSE06's, HISS's and r²SCAN's rest on an extended curve.", "DD-r²SCAN": 1.66, "HISS": 1.7, "r²SCAN": 0.58}, {"member": "Ca_Al–Si_Al", "note": "Its own record has further notes. HSE06's and r²SCAN's rest on an extended curve.", "DD-r²SCAN": 1.72, "HISS": 1.68, "r²SCAN": 0.74}, {"member": "Ca_Al–Cl_O", "note": "Its own record has further notes. HSE06's, HISS's and r²SCAN's rest on an extended curve.", "DD-r²SCAN": 1.7, "HISS": 1.73, "r²SCAN": 0.79}, {"member": "Ca_Al–Ca_Al", "note": "Its own record has further notes. HSE06's, HISS's and r²SCAN's rest on an extended curve.", "DD-r²SCAN": 1.7, "HISS": 1.73}, {"member": "Ca_Al–Zn_Al", "note": "Its own record has further notes. HSE06's, DD-r²SCAN's, HISS's and r²SCAN's rest on an extended curve.", "DD-r²SCAN": 1.68, "HISS": 1.68, "r²SCAN": 0.81}, {"member": "Ca_Al–Ga_Al", "note": "Its own record has further notes. HSE06's and r²SCAN's rest on an extended curve.", "DD-r²SCAN": 1.67, "HISS": 1.66, "r²SCAN": 0.6}, {"member": "Ca_Al–Ge_Al", "note": "Its own record has further notes. HSE06's and r²SCAN's rest on an extended curve.", "DD-r²SCAN": 1.71, "HISS": 1.68, "r²SCAN": 0.74}, {"member": "Ca_Al–Y_Al", "note": "Its own record has further notes. HSE06's, HISS's and r²SCAN's rest on an extended curve.", "DD-r²SCAN": 1.76, "HISS": 1.79}, {"member": "Ca_Al–Zr_Al", "note": "Its own record has further notes. HSE06's, HISS's and r²SCAN's rest on an extended curve.", "DD-r²SCAN": 1.68, "HISS": 1.72, "r²SCAN": 0.73}, {"member": "Ca_Al–La_Al", "note": "Its own record has further notes."}, {"member": "Ca_Al–Hf_Al", "note": "Its own record has further notes. HSE06's, HISS's and r²SCAN's rest on an extended curve.", "DD-r²SCAN": 1.69, "HISS": 1.72, "r²SCAN": 0.74}]}, {"quantity": "the classical barrier to capturing an electron, in eV, where the level is in the gap and the curves give one under 2.5", "methods_and_checks": ["DFT, in supercells of 120 to 224 sites, with the screened hybrid HSE06, r²SCAN with 1/ε∞ of exact exchange (DD-r²SCAN), the middle-range hybrid HISS and plain r²SCAN. Each has its own band edges and its own curves, along the line between the two charges' minima. A small v is a vacancy. These missed their lab check: half of 16 in HSE06 were 0.12 to 2.3 eV where the measured activation energy is under 0.09, so a high one doesn't show that the real capture is slow."], "members": [{"member": "Ca_Al", "note": "Its own record has further notes. HSE06's is over 2.5."}, {"member": "Ca_Al–v_O", "note": "HSE06's is over 2.5."}, {"member": "Ca_Al–H_i", "note": "Its own record has further notes. HSE06's is over 2.5."}, {"member": "C_O–Ca_Al", "note": "Its own record has further notes. In C_O–Ca_Al(+2), C has left its site. In C_O–Ca_Al(+1), C has left its site. Its +2 is a form that was reached from a neighbouring charge, 0.74 eV (9% of the gap) under the search's, and other members may have such a form uncounted. HSE06's is over 2.5.", "r²SCAN": 2.35}, {"member": "Ca_Al–N_O", "note": "+2 is never the stable charge. +1 is never the stable charge. Its own record has further notes. In Ca_Al–N_O(+2), N has left its site. In Ca_Al–N_O(+1), N has left its site. HSE06's is not found, as the level stops moving. DD-r²SCAN's and HISS's rest on an extended curve. In HSE06 and r²SCAN the carrier moves to other atoms on the way to the conduction band, and the curves follow it."}, {"member": "Ca_Al–F_O", "note": "Its own record has further notes. HSE06's is over 2.5."}, {"member": "Ca_Al–Mg_Al", "note": "Its own record has further notes. HSE06's is over 2.5."}, {"member": "Ca_Al–Si_Al", "note": "Its own record has further notes. HSE06's is over 2.5."}, {"member": "Ca_Al–Cl_O", "note": "Its own record has further notes. HSE06's is over 2.5."}, {"member": "Ca_Al–Ca_Al", "note": "Its own record has further notes. HSE06's is over 2.5."}, {"member": "Ca_Al–Zn_Al", "note": "Its own record has further notes. HSE06's is over 2.5."}, {"member": "Ca_Al–Ga_Al", "note": "Its own record has further notes. HSE06's is over 2.5."}, {"member": "Ca_Al–Ge_Al", "note": "Its own record has further notes. HSE06's is over 2.5."}, {"member": "Ca_Al–Y_Al", "note": "Its own record has further notes. HSE06's is over 2.5."}, {"member": "Ca_Al–Zr_Al", "note": "Its own record has further notes. HSE06's is over 2.5."}, {"member": "Ca_Al–La_Al", "note": "Its own record has further notes."}, {"member": "Ca_Al–Hf_Al", "note": "Its own record has further notes. HSE06's is over 2.5."}]}, {"quantity": "the classical barrier to capturing a hole, in eV, where the level is in the gap and the curves give one under 2.5", "methods_and_checks": ["DFT, in supercells of 120 to 224 sites, with the screened hybrid HSE06, r²SCAN with 1/ε∞ of exact exchange (DD-r²SCAN), the middle-range hybrid HISS and plain r²SCAN. Each has its own band edges and its own curves, along the line between the two charges' minima. A small v is a vacancy. These missed their lab check: half of 16 in HSE06 were 0.12 to 2.3 eV where the measured activation energy is under 0.09, so a high one doesn't show that the real capture is slow."], "members": [{"member": "Ca_Al", "note": "Its own record has further notes. DD-r²SCAN's rests on an extended curve.", "DD-r²SCAN": 0.02}, {"member": "Ca_Al–v_O", "note": "HISS's rests on an extended curve.", "DD-r²SCAN": 0.0, "HISS": 0.09}, {"member": "Ca_Al–H_i", "note": "Its own record has further notes. HSE06's and DD-r²SCAN's rest on an extended curve.", "DD-r²SCAN": 0.03}, {"member": "C_O–Ca_Al", "note": "Its own record has further notes. In C_O–Ca_Al(+2), C has left its site. In C_O–Ca_Al(+1), C has left its site. Its +2 is a form that was reached from a neighbouring charge, 0.74 eV (9% of the gap) under the search's, and other members may have such a form uncounted.", "DD-r²SCAN": 1.29, "HISS": 0.69, "r²SCAN": 0.03}, {"member": "Ca_Al–N_O", "note": "+2 is never the stable charge. +1 is never the stable charge. Its own record has further notes. In Ca_Al–N_O(+2), N has left its site. In Ca_Al–N_O(+1), N has left its site.", "DD-r²SCAN": 0.0}, {"member": "Ca_Al–F_O", "note": "Its own record has further notes. DD-r²SCAN's rests on an extended curve.", "DD-r²SCAN": 0.02}, {"member": "Ca_Al–Mg_Al", "note": "Its own record has further notes. HSE06's rests on an extended curve."}, {"member": "Ca_Al–Si_Al", "note": "Its own record has further notes. HSE06's, DD-r²SCAN's and HISS's rest on an extended curve."}, {"member": "Ca_Al–Cl_O", "note": "Its own record has further notes. HISS's rests on an extended curve."}, {"member": "Ca_Al–Ca_Al", "note": "Its own record has further notes."}, {"member": "Ca_Al–Zn_Al", "note": "Its own record has further notes. HSE06's and DD-r²SCAN's rest on an extended curve.", "DD-r²SCAN": 0.02}, {"member": "Ca_Al–Ga_Al", "note": "Its own record has further notes. HSE06's, DD-r²SCAN's and HISS's rest on an extended curve."}, {"member": "Ca_Al–Ge_Al", "note": "Its own record has further notes. HSE06's, DD-r²SCAN's and HISS's rest on an extended curve."}, {"member": "Ca_Al–Y_Al", "note": "Its own record has further notes. HSE06's rests on an extended curve."}, {"member": "Ca_Al–Zr_Al", "note": "Its own record has further notes. HISS's rests on an extended curve."}, {"member": "Ca_Al–La_Al", "note": "Its own record has further notes."}, {"member": "Ca_Al–Hf_Al", "note": "Its own record has further notes. HSE06's and HISS's rest on an extended curve."}]}]}